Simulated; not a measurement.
{"formula": "KSrCoH6", "space_group": "F-43m", "property": "point defect", "of": {"defect": "interstitial Sr"}, "method": {"name": "HSE06 supercell at one k-point, with the atoms held where r²SCAN left them after a search in PBEsol, and corrected for its size", "program": "VASP 6.6.1, with our DFT code for the band gap and the permittivities, and pydefect 0.10.1 for the correction"}, "notes": ["Charges from +2 to 0 were calculated, in a supercell of 72 atoms whose images lie 10.7 Å apart. There, at one mean-value k-point, away from Γ, VASP relaxed six defect structures with PBEsol, and then, with r²SCAN, the best at each charge that the defect held. A relaxation stops, often at its first step in the second functional, once it is predicted to gain under 4 meV more in the first or 8 meV in the second, and that gain is counted. One that runs out of steps may have up to 50 meV left. The size correction (after Kumagai and Oba) uses a static permittivity of 7.7.", "Only its likeliest places were calculated, so a lower one may have been missed. Only the nearest neighbours are listed, so longer bonds may be left out.", "HSE06 may make the gap of a non-magnetic compound of Co far too wide, as it does pyrite's by over 1 eV, so levels may lie nearer one edge or both than is given.", "The remaining notes are on the crystal's structure and ground state.", "The gap in r²SCAN is typically 20 to 30% too narrow, by our tests."], "caution": "Some of these results are doubtful; see the notes after them.", "values": {"host_band_gap_eV": 4.38, "stable_charges": [2, 1, 0], "further_charges_may_be_stable": true, "transition_levels": [{"charges": "+2/+1", "above_valence_band_eV": null, "below_conduction_band_eV": null}, {"charges": "+1/0", "above_valence_band_eV": null, "below_conduction_band_eV": null}]}, "structure": {"cell": {"a": 7.536}, "sites": [["K", "4a", 0, 0, 0], ["Sr", "4b", 0.5, 0.5, 0.5], ["Co", "4c", 0.25, 0.25, 0.25], ["H", "24g", 0.0448, 0.25, 0.25]], "relaxed_in": "r²SCAN", "starting_structure": "a calculated one, made by putting other elements into a structure from the Materials Project or the Crystallography Open Database and relaxing it with the learned potential PET-OMat"}, "ground_state": {"method": "r²SCAN", "program": "our DFT code", "energy_above_hull_meV_per_atom": 0, "magnetic_order": "none"}, "notes_on_the_results": {"notes": ["VASP then ran HSE06 on two of the defect's structures and on the perfect cell, with the atoms held. Those are the states that were stable in r²SCAN or might become so, and the hybrid hasn't tested any other charge. The valence-band top is the perfect cell's highest level, moved by r²SCAN's step from its k-point to the true top, and the gap of 4.4 eV is HSE06's by our DFT code.", "A carrier is widely spread in the hybrid. In so small a cell its exchange with itself and the size correction then make its level too deep, so that isn't settled.", "As the Fermi level rises through the gap, the defect's charge goes from +2 to +1, then 0. (+2/+1) isn't settled, and came out 3.79 eV above the valence-band top and 0.58 eV below the conduction-band bottom. (+1/0) isn't settled: at a charge of 0, a further electron may well be held like the one before it, but this method can't show by how much. It isn't known whether the defect can turn negative.", "Counting from the valence-band top, the study from r²SCAN's energies, in the same gap, has (+2/+1) not settled; (+1/0) not settled. Not all of that study's levels are settled.", "At a charge of +2, it has 6 H at 2.21 to 2.24 Å. At a charge of +1, with one unpaired electron and 59% of the atoms' spin on four Co, it has 6 H at 2.19 to 2.24 Å.", "At a charge of +1 a carrier has a wide orbital, which in so small a cell gains up to 0.15 eV too much by exchange with itself, so it may be bound that much less."], "on_the_method": {"known_error": "This sort of defect wasn't checked systematically, but donors' levels deeper than 0.1 eV were 0.3 eV from measured ones on average, and anion vacancies' 0.5 eV."}}, "run_times": {"this_property": ["Our DFT code, r²SCAN single point (9 atoms, 5×5×5 k-mesh): 6 s on 4 vCPUs (Intel Xeon).", "Our DFT code, HSE06 single point with band energies (9 atoms, 5×5×5 k-mesh, bands at 2 k-points): 15 s on 16 vCPUs (Intel Xeon).", "Our DFT code, r²SCAN single point with band energies (9 atoms, 6×6×6 k-mesh, bands at 4 k-points): 9 s on 4 vCPUs (Intel Xeon).", "Our DFT code, r²SCAN DFPT Γ-point phonons, permittivity and Born charges with their ground state (9 atoms, 5×5×5 k-mesh, further k-points of its own for the field's response): 47 s on 4 vCPUs (Intel Xeon).", "pydefect, finite-size charge corrections, 7 runs: 2 to 3 s each on 4 vCPUs (AMD EPYC), summing to 17 s.", "Its runs, timed or not, include those on the perfect crystal, and the semilocal search for the defect's structures."]}}